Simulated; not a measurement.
{"conductor": "Ru (hcp)", "boundary": "(20-21)[1-210] symmetric tilt boundary", "disorientation_deg": 31, "guest": "Cl", "series": ["The resistance that guests add to the (20-21)[1-210] symmetric tilt boundary of Ru (hcp)", "The resistance that Cl adds to conductors' grain boundaries"], "method": "Landauer transmission at zero bias between two semi-infinite perfect crystals, from plane-wave PAW DFT in our DFT code, in r²SCAN, PBEsol and LAK (the meta-GGA of Lebeda, Aschebrock and Kümmel), all on one structure. The junction's potential comes from a slab of 86 atoms, with about 15 Å or more of each crystal, k-points that span 38 Å or more, a Gaussian smearing of 0.1 eV and no search for lower electronic states. Each crystal's potential comes from a bulk run of its own. The plane waves fade out smoothly around 450 eV in r²SCAN, 390 eV in PBEsol and 570 eV in LAK. The conductance per area, G, is averaged over the electrons' energies at 300 K, with the atoms at rest, and is summed over 1,084 inequivalent k-points in r²SCAN, which the program refined. With G₁ and G₂ the perfect crystals' ballistic conductances, the specific resistance is 1/G − (1/G₁ + 1/G₂)/2, a formula that takes the arriving electrons' directions to be randomised. 1 fΩ m² is 10⁻¹⁵ Ω m². Those sizes and methods are of the cell with 4.18 guests per nm². The clean boundary has the same cutoffs, in its own repeat.", "structure_found_by": "The clean boundary is flat, ordered and at 0 K. 1,447 trials on interatomic potentials, ranked by the learned potential PET-MAD, proposed its forms. r²SCAN relaxed the best in a periodic bicrystal, whose boundaries are about 13 Å apart, and this is the lowest that ended soundly, or the simplest that ties with it. It was then set between two perfect crystals at r²SCAN's lattice, which were held at the offset of that bicrystal's grains, and r²SCAN relaxed the 19 Å between them again, in a slab with about 7 Å or more of each. At 1.39 guests per nm², a learned potential proposed the guest's sites, r²SCAN relaxed 8 of them, and the lowest sound one was taken. Each denser cell starts from that site in a smaller repeat, with no new search, so it needn't be the lowest form at its coverage, and whether it would form wasn't calculated. Every cell was relaxed as a bicrystal with guests at one of its two boundaries, whose grains could part and slide, and then between perfect crystals as the clean one was. The guests are an ordered array, and not a random one. The dilute guest had no moment over 0.1 μB, so no cell has spin.", "tests": "On 15 ordered grain boundaries in 11 conductors, 25 Å of each crystal in the slab changed the resistance by at most 0.5%. Relaxing a region about 10 Å thicker around each of those boundaries changed its resistance by at most 2%. As a second code, SIESTA with TBtrans repeated 200 of our smaller ordered boundaries in PBEsol, on the same structures and by the same formula. Of those, 95 had a guest, and 183 were drawn at random. It gave no result on 2 more. Our DFT code's whole resistance differed from SIESTA's by a median 1.3%, and by at most 20%. In seven null tests, in which the guest was the host's own atom in a shaken supercell, the resistance came within 1.5% of the clean boundary's, and our margin for a real change is twice that. Without the refined run, what the guests add in the main method moved by a median 0.2% of the clean boundary's resistance, and by at most 3%, in 51 cells of 19 cases. A null test at copper's coherent twin was then 3.6% off, so without that run the margin is 7% at a boundary that reflects under a tenth.", "lab_check": "We found no usable measurement of what a known amount of an impurity adds to a boundary's resistance. On elemental metals' clean boundaries this method missed its lab check, as in earlier studies, since real polycrystals resisted up to several times as much.", "the_dilute_site": {"about": "In r²SCAN, PBEsol and RPBE, on r²SCAN's structures, scaled to each method's lattice, at a fixed length and at 0 K. A negative energy favours the boundary over the guest's lowest site in the bulk. In 20 tests, twice the area moved such an energy by about 0.04 eV on average (3 to 6% of the mean size), and by 0.2 eV at most. The lab check above isn't of these energies.", "sort": "in place of Ru", "distance_from_the_boundary's_plane_A": 1.01, "segregation_energy_eV": {"r²SCAN": -1.48, "PBEsol": -1.44, "RPBE": -1.34}}, "by_coverage": [{"guests_per_nm2": 1.39, "guests'_spacing_along_their_rows_and_between_those_A": [8.1, 8.9], "doubts": ["Some of these results are doubtful; see the notes after them."], "results": {"r²SCAN": {"specific_resistance_fOhm_m2": 0.542, "conductance_per_fOhm_m2": 0.828, "perfect_crystal's_ballistic_conductance_per_fOhm_m2": 1.5, "percent_of_channels_reflected": 44.9, "program's_estimate_of_the_k_sum's_error_in_the_conductance_percent": 0.8}, "PBEsol": {"specific_resistance_fOhm_m2": 0.544, "conductance_per_fOhm_m2": 0.8243, "perfect_crystal's_ballistic_conductance_per_fOhm_m2": 1.49, "percent_of_channels_reflected": 44.8, "program's_estimate_of_the_k_sum's_error_in_the_conductance_percent": 0.9}, "LAK": {"specific_resistance_fOhm_m2": 0.546, "conductance_per_fOhm_m2": 0.8267, "perfect_crystal's_ballistic_conductance_per_fOhm_m2": 1.51, "percent_of_channels_reflected": 45.2, "program's_estimate_of_the_k_sum's_error_in_the_conductance_percent": 0.8}}, "clean_boundary's_specific_resistance_fOhm_m2": {"r²SCAN": 0.466, "PBEsol": 0.472, "LAK": 0.466}, "added_resistance_fOhm_m2": {"r²SCAN": 0.076, "PBEsol": 0.072, "LAK": 0.08}, "added_as_percent_of_the_clean": {"r²SCAN": 16, "PBEsol": 15, "LAK": 17}, "agreement": "All 3 methods with a value have it raise the resistance, by 15% to 17%.", "in_r²SCAN": {"guest's_neighbours_within_1.25_times_its_shortest_bonds_A": {"Ru": [2.28, 2.31, 2.31, 2.79, 2.79, 2.84, 2.85]}, "widening_over_the_clean_boundary_A": 0.01, "grains'_slide_from_the_start_A": 0.02, "largest_change_in_a_distance_under_3.5_A_from_the_start_A": 0.01, "guest's_Bader_charge_e": -0.5}, "notes_on_the_results": {"doubts": ["In r²SCAN and PBEsol and LAK this cell or the clean one lacks the second, refined self-consistent run, so their difference is less sure.", "In the transmission's longer slab r²SCAN leaves a force of 0.17 eV/Å on a relaxed atom."]}}, {"guests_per_nm2": 4.18, "guests'_spacing_along_their_rows_and_between_those_A": [2.7, 8.8], "doubts": ["Some of these results are doubtful; see the notes after them."], "results": {"r²SCAN": {"specific_resistance_fOhm_m2": 0.702, "conductance_per_fOhm_m2": 0.7305, "perfect_crystal's_ballistic_conductance_per_fOhm_m2": 1.5, "percent_of_channels_reflected": 51.3, "program's_estimate_of_the_k_sum's_error_in_the_conductance_percent": 0.8}, "PBEsol": {"specific_resistance_fOhm_m2": 0.704, "conductance_per_fOhm_m2": 0.7278, "perfect_crystal's_ballistic_conductance_per_fOhm_m2": 1.49, "percent_of_channels_reflected": 51.3, "program's_estimate_of_the_k_sum's_error_in_the_conductance_percent": 0.7}, "LAK": {"specific_resistance_fOhm_m2": 0.709, "conductance_per_fOhm_m2": 0.7275, "perfect_crystal's_ballistic_conductance_per_fOhm_m2": 1.5, "percent_of_channels_reflected": 51.6, "program's_estimate_of_the_k_sum's_error_in_the_conductance_percent": 0.7}}, "clean_boundary's_specific_resistance_fOhm_m2": {"r²SCAN": 0.466, "PBEsol": 0.472, "LAK": 0.466}, "added_resistance_fOhm_m2": {"r²SCAN": 0.236, "PBEsol": 0.232, "LAK": 0.243}, "added_as_percent_of_the_clean": {"r²SCAN": 51, "PBEsol": 49, "LAK": 52}, "agreement": "All 3 methods with a value have it raise the resistance, by 49% to 52%.", "in_r²SCAN": {"guest's_neighbours_within_1.25_times_its_shortest_bonds_A": {"Ru": [2.32, 2.34, 2.47, 2.47, 2.61], "Cl": [2.7, 2.7]}, "widening_over_the_clean_boundary_A": -0.01, "grains'_slide_from_the_start_A": 0.16, "largest_change_in_a_distance_under_3.5_A_from_the_start_A": 1.27, "guest's_Bader_charge_e": -0.53}, "notes_on_the_results": {"doubts": ["From its start at the searched site the grains slid by 0.2 Å, and neighbours' distances changed by up to 1.3 Å. So the boundary has changed its form, and the added resistance includes that.", "In r²SCAN and PBEsol and LAK this cell or the clean one lacks the second, refined self-consistent run, so their difference is less sure.", "In the transmission's longer slab r²SCAN leaves a force of 0.17 eV/Å on a relaxed atom."]}}], "the_boundary": {"about": "In r²SCAN, for the clean boundary in the periodic bicrystal. A bond joins atoms within 3.24 Å. An atom is disturbed if its neighbours lie, as a root mean square, over a tenth of the shortest bond from their places in either grain.", "lattice_constants_A": [2.704, 2.704, 4.262], "energy_J_m2": 1.03, "excess_volume_A3_per_A2": 0.12, "repeat's_area_A2": 23.9, "the_boundary's_plane_is": "a mirror", "disturbed_atoms_per_nm2": 25.1, "net_bonds_missing_per_nm2": 12.5, "shortest_distances_A": {"bicrystal": {"Ru–Ru": 2.35}, "bulk": {"Ru–Ru": 2.64}}}, "structure_at_4.18_guests_per_nm2": {"guest's_place_among_the_atoms_between_counted_from_0": 15, "repeat_in_the_plane_A": [[2.7041, 0.0, 0.0], [-1.352, 8.8405, 0.0]], "lower_crystal": {"fills_the_heights_below_A": 2.883, "vectors_A": [[-2.7041, 0.0, 0.0], [-1.3521, -8.8405, 0.0], [0.0, -4.1101, 1.1291]], "atoms_A": [["Ru", 1.32, 1.223, 6.74], ["Ru", 2.672, -0.625, 8.058]]}, "atoms_between_A": [["Ru", -0.032, 4.711, 3.365], ["Ru", 1.32, 6.97, 3.543], ["Ru", -0.032, 0.602, 4.481], ["Ru", 1.32, 2.863, 4.662], ["Ru", 1.32, 5.338, 5.616], ["Ru", -0.032, 7.594, 5.803], ["Ru", 1.32, 1.207, 6.728], ["Ru", -0.032, 3.491, 6.945], ["Ru", -0.032, 5.976, 7.877], ["Ru", 1.321, 8.203, 8.069], ["Ru", -0.031, 1.827, 8.997], ["Ru", 1.32, 4.096, 9.076], ["Ru", 1.321, 6.619, 10.251], ["Ru", -0.031, 8.811, 10.324], ["Ru", 1.321, 2.433, 11.166], ["Cl", 1.321, 4.714, 11.608], ["Ru", -0.031, 0.73, 12.546], ["Ru", -0.031, 7.361, 12.561], ["Ru", -0.031, 4.898, 13.665], ["Ru", 1.321, 2.594, 13.863], ["Ru", 1.321, 0.132, 14.75], ["Ru", 1.321, 6.754, 14.905], ["Ru", 1.321, 4.298, 15.857], ["Ru", -0.031, 2.018, 16.049], ["Ru", 1.321, 8.38, 17.016], ["Ru", -0.031, 6.122, 17.188], ["Ru", -0.031, 3.639, 18.137], ["Ru", 1.321, 1.382, 18.333], ["Ru", -0.031, 7.757, 19.259], ["Ru", 1.321, 5.493, 19.446], ["Ru", 1.321, 3.026, 20.385], ["Ru", -0.031, 0.763, 20.582], ["Ru", 1.322, 7.132, 21.521], ["Ru", -0.031, 4.873, 21.698]], "upper_crystal": {"fills_the_heights_above_A": 22.177, "vectors_A": [[2.7041, 0.0, 0.0], [1.3521, 8.8405, 0.0], [0.0, 4.1101, 1.1291]], "atoms_A": [["Ru", 2.674, -0.464, 17.002], ["Ru", 1.322, 1.384, 18.32]]}}, "run_times": ["r²SCAN relaxation between two leads, in our DFT code (58 atoms): 13 s on one H200.", "r²SCAN relaxation of a bicrystal and its third vector, in our DFT code, 2 runs (132 atoms): 54 to 326 s each on 32 vCPUs (AMD EPYC, Intel Xeon).", "r²SCAN relaxation between two leads, in our DFT code, 2 runs (58 to 174 atoms): 96 to 449 s each on 32 vCPUs (AMD EPYC).", "r²SCAN transmission in our DFT code, 3 runs (86 to 258 atoms): 397 to 5,256 s each on 32 vCPUs (AMD EPYC, Intel Xeon).", "PBEsol transmission in our DFT code, 3 runs (86 to 258 atoms): 1,218 to 11,640 s each on 32 vCPUs (Intel Xeon).", "LAK transmission in our DFT code, in which at least one calculation stopped for want of memory (258 atoms): 776 s on 32 vCPUs (AMD EPYC).", "LAK transmission in our DFT code (258 atoms): 374 s on one H100.", "LAK transmission in our DFT code, 2 runs (86 atoms): 2,266 to 4,949 s each on 32 vCPUs (AMD EPYC 9755, Intel Xeon).", "r²SCAN relaxation of a bicrystal and its third vector, in our DFT code, 2 runs (44 atoms): 81 to 180 s each on 16 vCPUs (AMD EPYC, Intel Xeon)."]}